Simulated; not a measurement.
{"formula": "CsAsP2Se7", "space_group": "C2", "property": "relaxed structure and formation energy", "method": {"name": "r²SCAN+rVV10", "program": "dft"}, "notes": ["A learned potential took the relaxation's first steps, and DFT finished it. No distortion of lower symmetry was looked for, except any that an order of spins or orbitals brings, so the crystal may be unstable against one.", "The hull is built from a list of measured and predicted phases of these elements, in the same method. Most of those were relaxed by a learned potential and then loosely by DFT, which in a few left the potential's cell as it was.", "A label such as Se1 counts that element's sites, in the structure's order.", "Our list of phases has no other structure of this formula, so none was compared.", "The gap in r²SCAN+rVV10 is typically 20 to 30% too narrow, by our tests."], "structure": {"cell": {"a": 9.218, "b": 10.215, "c": 6.884, "beta": 98.53}, "sites": [["Cs", "2a", 0, 0, 0], ["As", "2b", 0, 0.5973, 0.5], ["P", "4c", 0.1963, 0.2436, 0.5844], ["Se", "2b", 0, 0.105, 0.5], ["Se", "4c", 0.1342, 0.4112, 0.7478], ["Se", "4c", 0.1581, 0.6225, 0.2068], ["Se", "4c", 0.1967, 0.7722, 0.6754]], "relaxed_in": "r²SCAN+rVV10", "before_relaxation": {"source": "a calculated one from the Open Quantum Materials Database", "space_group": "C2", "cell": {"a": 9.342, "b": 10.491, "c": 7.194, "beta": 98.23}, "sites": [["Cs", "2a", 0, 0, 0], ["As", "2b", 0, 0.5943, 0.5], ["P", "4c", 0.1975, 0.2397, 0.5835], ["Se", "2b", 0, 0.1053, 0.5], ["Se", "4c", 0.1382, 0.4075, 0.7374], ["Se", "4c", 0.1609, 0.6159, 0.2185], ["Se", "4c", 0.1908, 0.7653, 0.6665]]}}, "values": {"formation_energy_eV_per_atom": -0.358, "energy_above_hull_meV_per_atom": 4, "cohesive_energy_eV_per_atom": 3.07, "band_gap_eV": 1.54, "gap_is_direct": false, "least_direct_gap_eV": 1.75, "density_g_per_cm3": 4.26, "volume_Å3_per_atom": 29.14, "magnetic_order": "none", "dimensions_of_bonding": 3, "is_polar": true, "nearest_neighbours_Å": {"P–Se": 2.17, "As–Se": 2.67, "Cs–Se": 3.61}, "neighbours": {"Cs": "12 Se at 3.61 to 4.32 Å [2 more Se at 4.78 Å]", "As": "6 Se (2 at 2.67, 2 at 2.70 and 2 at 2.73 Å) [AsSe₆ octahedron, angles 81 to 107°]", "P": "4 Se at 2.17 to 2.30 Å", "Se1": "2 P at 2.30 Å (104° apart) and 2 Cs at 3.61 Å", "Se2": "1 P at 2.17 Å, 1 As at 2.73 Å (P–Se–As 111°) and 1 Cs at 3.67 Å", "Se3": "1 P at 2.20 Å, 1 As at 2.67 Å (P–Se–As 85°) and 2 Cs at 3.85 and 4.29 Å", "Se4": "1 P at 2.19 Å, 1 As at 2.70 Å (P–Se–As 84°) and 2 Cs at 3.86 and 4.32 Å"}, "shortest_distances_of_other_pairs_Å": {"Cs–P": 4.38}, "lowest_mixture_of_other_formulas": [{"formula": "CsPSe6", "space_group": "P2/c", "share_of_atoms": 0.312, "formation_energy_eV_per_atom": -0.436, "structure_is_from": "the Materials Project"}, {"formula": "Cs3AsP3Se9", "space_group": "P2_1/c", "share_of_atoms": 0.277, "formation_energy_eV_per_atom": -0.67, "structure_is_from": "the Materials Project"}, {"formula": "P2Se3", "space_group": "P2_1/c", "share_of_atoms": 0.227, "formation_energy_eV_per_atom": -0.069, "structure_is_by_analogy": true}, {"formula": "As2Se3", "space_group": "P2_1/c", "share_of_atoms": 0.184, "formation_energy_eV_per_atom": -0.137, "structure_is_from": "the Materials Project"}], "energy_above_that_mixture_meV_per_atom": 4}, "notes_on_the_results": {"notes": ["Through its 6 Se, As shares edges with 2 P, and corners with 2 P. Through its 4 Se, P shares an edge with 1 As, and corners with 1 As and 1 P (P–Se–P 104°). That count leaves out Cs.", "The formation energy is relative to bcc Cs, grey As, black P (measured enthalpies usually start from red P or else from white P, which lies higher) and trigonal Se.", "No moments survive from a start with parallel spins.", "The band gap is indirect, from a point near k = (0.61, 0, 0.2) to Γ. The least direct gap lies at Γ. Here k is in the reciprocal axes of the conventional cell."], "on_the_method": {"known_error": "On compounds with a large volume per atom in our tests, it missed measured formation enthalpies by 0.06 eV per atom and volumes by 1.7% on average. Its competing phases and elements may have used any of our builds. Put on one zero, their energies agreed within 0.13 meV per atom in nine of ten, but about one magnetic run in fifty ended in another state."}}, "run_times": {"relaxation_and_ground_state": ["The learned potential PET-MAD, first guess at the structure, which DFT may not use (11 atoms): 19 s on 4 vCPUs (AMD EPYC).", "r²SCAN+rVV10 single point (11 atoms, 36 k-points, spin-polarised): 25 s on 4 vCPUs (Intel Xeon).", "r²SCAN+rVV10 single point (11 atoms, 128 k-points): 12 s on 16 vCPUs (Intel Xeon).", "r²SCAN+rVV10 relaxation (11 atoms, 36 k-points, 8 steps): 19 s on 16 vCPUs (Intel Xeon).", "r²SCAN+rVV10 single point with band energies (11 atoms, 36 k-points, bands at 73 k-points): 9 s on 16 vCPUs (AMD EPYC).", "r²SCAN+rVV10 single point with band energies, 2 runs (11 atoms, 36 k-points): 16 s (bands at 11 k-points) and 28 s (bands at 22 k-points) on 4 vCPUs (Intel Xeon).", "Together these used 17 vCPU-minutes."]}}